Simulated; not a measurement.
{"formula": "CsErZnTe3", "space_group": "Cmcm", "property": "the gap in a hybrid whose exact exchange follows the crystal's screening at every distance", "method": {"name": "a range-separated dielectric-dependent hybrid, starting from the crystal as relaxed in r²SCAN+rVV10", "program": "dft", "run_in": "DD-RSH-CAM", "in_general": "DD-RSH-CAM (Chen et al., 2018, Phys. Rev. Materials 2, 073803) has full exact exchange at short range, and at long range a share 1/ε∞, by r²SCAN. Elements beyond Ni bring spin–orbit coupling, except beside some lanthanides. Zero-point motion is omitted. On 37 semiconductors without O or Cu, at measured cells, its mean error was 0.16 eV, and plain HSE06's 0.22. Many oxides' gaps are 0.5 to 1 eV too wide. The DFT code gives the permittivity, the screening and the levels. Our own scripts fit the range, and find the band edges, taking levels between the k-mesh's points from a like hybrid of shorter range.", "caveats": ["Our PAW files hold the 4f electrons of Er in the core, as those of a trivalent ion, so its 4f moments and levels are left out unless a method treats that shell by name."]}, "notes": ["The 4f electrons of Er are held in the core, so this is the gap between the other bands, and any 4f level inside it is missed. The hybrid's stated error wasn't measured on such crystals."], "structure": {"cell": {"a": 4.353, "b": 16.746, "c": 11.537}, "sites": [["Cs", "4c", 0, 0.2552, 0.25], ["Er", "4a", 0, 0, 0], ["Zn", "4c", 0, 0.5402, 0.25], ["Te", "4c", 0, 0.942, 0.25], ["Te", "8f", 0, 0.3779, 0.5555]], "relaxed_in": "r²SCAN+rVV10", "starting_structure": "a measured one from the Crystallography Open Database"}, "values": {"band_gap_by_DD-RSH-CAM_in_eV": 2.44, "excess_of_the_least_direct_gap_over_the_band_gap_by_DD-RSH-CAM_in_eV": 0.06, "electronic_permittivity_by_r²SCAN": 6.1, "inverse_range_of_the_screening_in_Å⁻¹": 1.16}, "notes_on_the_results": {"notes": ["The DFT code calculated the crystal as relaxed in r²SCAN+rVV10, with no atom moved, and made its orbitals self-consistent in the dielectric-dependent hybrid DD-RSH-CAM. Here its share of exact exchange falls from 100% at short range to 16.4% at long range, and the rest is PBE's. The share is half way down when two electrons are 0.41 Å apart.", "The share at long range is the inverse of the electronic permittivity, which by perturbation theory in r²SCAN is 6.10, the mean of the principal values 4.79, 6.73 and 6.77.", "The inverse range, μ = 1.16 Å⁻¹, is fitted to the screening, as calculated at 1794 wavevectors in the random-phase approximation on r²SCAN's bands.", "Band gap in DD-RSH-CAM, without spin–orbit coupling: 2.44 eV, indirect, from Γ to the zone-boundary point k = (0, 1, 0). The least direct gap is 2.50 eV, at Γ. Here k is in the reciprocal axes of the conventional cell.", "The DFT code can't include spin–orbit coupling with that core, and with Te present the coupling may narrow the gap by some tenths of an eV or more."]}, "run_times": {"this_calculation": ["r²SCAN DFPT permittivity and Born charges with their ground state (12 atoms, 48 k-points, 768-point k-mesh for the field's response in a reduced basis): 6.8 min on 16 vCPUs (AMD EPYC).", "RPA@r²SCAN dielectric matrix at one q-point with its ground state (12 atoms, 3 k-points, 1,754 empty bands, 150 eV screening cutoff): 57 s on 16 vCPUs (AMD EPYC).", "DD-RSH-CAM single point (12 atoms, 24 k-points): 2.6 min on 16 vCPUs (AMD EPYC).", "DD-RSH-CAM's screened stand-in single point with band energies (12 atoms, 24 k-points, bands at 3 k-points): 2.9 min on 16 vCPUs (AMD EPYC).", "Together these used 3.5 vCPU-hours."]}}